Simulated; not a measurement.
{"formula": "Li5FeSi2O8", "space_group": "C2", "property": "band gap", "method": {"name": "HSE06, without phonons or spin–orbit coupling", "program": "dft", "known_error": "In our tests on 44 magnetic insulators of 3d metals, HSE06 missed the measured gap, mostly an edge of absorption, by 0.7 eV on average, and was usually too wide."}, "notes": ["Whether the gap is direct is judged in the zone of the magnetic cell, which is twice as large as the crystal's primitive cell and folds its bands.", "Excitations within a partly filled d shell can absorb light far below this gap.", "The remaining notes are on the crystal's structure and ground state.", "r²SCAN+U can choose the wrong magnetic order, or give one to a crystal that really has none."], "structure": {"cell": {"a": 7.275, "b": 7.38, "c": 6.224, "beta": 90.51}, "sites": [["Li", "2a", 0, 0, 0], ["Li", "2a", 0, 0.351, 0], ["Li", "2b", 0, 0.3674, 0.5], ["Li", "4c", 0.1857, 0.6548, 0.7634], ["Fe", "2b", 0, 0.9947, 0.5], ["Si", "4c", 0.1745, 0.6644, 0.2436], ["O", "4c", 0.0299, 0.5004, 0.25], ["O", "4c", 0.0439, 0.8513, 0.2587], ["O", "4c", 0.1955, 0.1631, 0.5329], ["O", "4c", 0.1974, 0.1712, 0.9639]], "relaxed_in": "r²SCAN+U (U = 2.5 eV on Fe)", "starting_structure": "a calculated one from the Alexandria database"}, "values": {"band_gap_eV": 4.02, "gap_type": "direct", "least_direct_gap_eV": 4.02, "sizes_of_the_largest_moments_within_atomic_spheres_μB": {"Fe": 3.84, "O": 0.14}}, "ground_state": {"method": "r²SCAN+U", "program": "dft", "energy_above_hull_meV_per_atom": 24, "band_gap_eV": 2.88, "magnetic_order": "antiferromagnetic"}, "run_times": {"this_property": ["HSE06 single point with band energies (32 atoms, 24 k-points, bands at 5 k-points, spin-polarised): 2.1 min on 16 vCPUs (Intel Xeon)."]}}